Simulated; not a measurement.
{"formula": "ZnSn2O5", "space_group": "Cmcm", "property": "point defect", "of": {"defect": "interstitial H"}, "method": {"name": "HSE06 supercell at one k-point, with the atoms held where r²SCAN left them after a search in PBEsol, and corrected for its size", "program": "VASP 6.6.1, with our DFT code for the band gap and the permittivities, and pydefect 0.10.1 for the correction", "known_error": "Hydrogen's levels were 0.09 eV from measured ones on average in eight semiconductors."}, "notes": ["Charges from +1 to −1 were calculated, in a supercell of 80 atoms whose images lie 10.3 Å apart. There, at one mean-value k-point, away from Γ, VASP relaxed eleven defect structures with PBEsol, and then, with r²SCAN, the best at each charge that the defect held. A relaxation stops, often at its first step in the second functional, once it is predicted to gain under 4 meV more in the first or 8 meV in the second, and that gain is counted. One that runs out of steps may have up to 50 meV left. The size correction (after Kumagai and Oba) uses a static permittivity of 9.2 to 15.7 by axis.", "Only its likeliest places were calculated, so a lower one may have been missed. Only the nearest neighbours are listed, so longer bonds may be left out.", "The remaining notes are on the crystal's structure and ground state.", "The gap of an oxide of Zn, Cd, In or tetravalent Sn in r²SCAN is often half the real one."], "caution": "Some of these results are doubtful; see the notes after them.", "values": {"host_band_gap_eV": 2.74, "stable_charges": [1, 0], "transition_levels": [{"charges": "+1/0", "above_valence_band_eV": 2.72, "below_conduction_band_eV": 0.02, "kind": "shallow donor"}]}, "structure": {"cell": {"a": 3.937, "b": 10.326, "c": 10.28}, "sites": [["Zn", "4c", 0, 0.1823, 0.25], ["Sn", "8f", 0, 0.1368, 0.567], ["O", "4c", 0, 0.7752, 0.25], ["O", "8f", 0, 0.0513, 0.1135], ["O", "8f", 0, 0.3076, 0.06]], "relaxed_in": "r²SCAN", "starting_structure": "a calculated one from the Alexandria database"}, "ground_state": {"method": "r²SCAN", "program": "our DFT code", "energy_above_hull_meV_per_atom": 85, "magnetic_order": "none"}, "notes_on_the_results": {"notes": ["VASP then ran HSE06 on two of the defect's structures and on the perfect cell, with the atoms held. Those are the states that were stable in r²SCAN or might become so, and the hybrid hasn't tested any other charge. The valence-band top is the perfect cell's highest level, moved by r²SCAN's step from its k-point to the true top, and the gap of 2.7 eV is HSE06's by our DFT code. These values leave out spin–orbit coupling, which hardly changes the ground state's gap.", "As the Fermi level rises through the gap, the defect's charge goes from +1 to 0. (+1/0) is shallow: no deeper state of its electron was found, and a hydrogen-like model with a calculated band mass of 0.25 free-electron masses binds it by roughly 0.022 eV. No negative state was found to be stable in the gap.", "Counting from the valence-band top, the study from r²SCAN's energies, in the same gap, has (+1/0) shallow, about 0.022 eV from the conduction-band bottom by a hydrogen-like model.", "At a charge of +1, it has 1 O at 1.01 Å.", "In HSE06 some of the charge is in a band at a charge of 0, so that state is left out.", "These further numbers aren't settled. A state at a charge of 0 isn't counted, since some of the charge is in a band. If it is counted, then by HSE06's own states, at +1 and 0, (+1/0) lies 0.51 eV inside the conduction band. The energy of so spread an electron depends on the cell. At its one k-point, the perfect crystal's lowest empty level lies 0.79 eV above the conduction-band bottom, and the electron gains up to 0.13 eV by exchange with itself.", "A shallow level's depth isn't the hybrid's own, since the model takes its mass and permittivity from the study in r²SCAN. HSE06 often makes so wide a gap too narrow, by a few tenths of an eV or, in the widest, by over 2 eV, so levels may lie further from one edge or both than is given, and one just inside the true gap may be missed."]}, "run_times": {"this_property": ["Our DFT code, r²SCAN single point (16 atoms, 48 k-points): 11 s on 4 vCPUs (Intel Xeon Platinum 8259CL).", "Our DFT code, HSE06 single point with band energies (16 atoms, 81 k-points, bands at 3 k-points): 83 s on 16 vCPUs (Intel Xeon).", "Our DFT code, r²SCAN single point with band energies (16 atoms, 96 k-points, bands at 4 k-points): 12 s on 4 vCPUs (Intel Xeon 6975P-C).", "Our DFT code, r²SCAN DFPT Γ-point phonons, permittivity and Born charges with their ground state (16 atoms, 80 k-points, further k-points of its own for the field's response): 6.0 min on 4 vCPUs (Intel Xeon Platinum 8488C).", "pydefect, finite-size charge corrections, 15 runs: 2 to 4 s each on 4 vCPUs (AMD EPYC), summing to 46 s.", "Its runs, timed or not, include those on the perfect crystal, and the semilocal search for the defect's structures."]}}